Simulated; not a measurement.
{"formula": "C15H16O3S", "space_group": "Pc", "property": "Bader charges", "method": {"name": "r²SCAN+rVV10, with Bader's analysis of the density", "program": "our DFT code", "known_error": "In our tests on over 100 crystals, our DFT code's and VASP's mean charges of an element differed by 0.01 e in the median, and by about 0.3 e at most, in perchlorates, where our DFT code's match a calculation with all the electrons."}, "notes": ["Sites are numbered by element in the order of the structure's list, and are given only where an element's atoms differ by 0.05 e or more.", "A Bader charge is not an oxidation state: in a salt it's usually smaller, and in an alloy it also counts how the atoms share the space.", "Our own script averages the atoms' charges, and gives any maximum of the density on a bond between two like atoms of a non-metal or metalloid to those atoms.", "The remaining notes are on the crystal's structure and ground state.", "In a crystal of molecules, the gap in r²SCAN+rVV10 was typically 35 to 45% narrower than by G₀W₀ in our tests."], "values": {"mean_charges_e": {"C": 0.08, "H": 0.07, "O": -1.22, "S": 1.3}, "charges_of_unlike_sites_e": {"C1": 0.45, "C2": 0.46, "C3": 0.46, "C4": -0.04, "C5": -0.03, "C6": -0.03, "C7": -0.03, "C8": -0.01, "C9": -0.17, "C10": -0.21, "C11": -0.01, "C12": -0.02, "C13": -0.02, "C14": -0.03, "C15": 0.5, "H1": 0.05, "H2": 0.05, "H3": 0.07, "H4": 0.05, "H5": 0.03, "H6": 0.06, "H7": 0.06, "H8": 0.07, "H9": 0.08, "H10": 0.12, "H11": 0.11, "H12": 0.1, "H13": 0.09, "H14": 0.06, "H15": 0.07, "H16": 0.03, "O1": -1.17, "O2": -1.34, "O3": -1.17}, "mean_basin_volumes_Å3": {"C": 10.2, "H": 6.2, "O": 15.0, "S": 16.5}}, "structure": {"cell": {"a": 15.254, "b": 5.391, "c": 7.923, "beta": 106.04}, "sites": [["C", "2a", 0, 0.0138, 0], ["C", "2a", 0.0908, 0.4873, 0.729], ["C", "2a", 0.228, 0.2787, 0.301], ["C", "2a", 0.2698, 0.4471, 0.2144], ["C", "2a", 0.2758, 0.071, 0.3836], ["C", "2a", 0.3598, 0.4079, 0.2132], ["C", "2a", 0.3648, 0.0332, 0.3792], ["C", "2a", 0.4083, 0.2014, 0.2949], ["C", "2a", 0.5062, 0.1659, 0.3023], ["C", "2a", 0.6851, 0.2759, 0.4687], ["C", "2a", 0.7236, 0.4543, 0.3841], ["C", "2a", 0.7342, 0.0668, 0.5416], ["C", "2a", 0.8109, 0.4207, 0.3688], ["C", "2a", 0.8226, 0.0333, 0.5287], ["C", "2a", 0.8609, 0.2107, 0.4419], ["H", "2a", 0.0071, 0.0234, 0.1408], ["H", "2a", 0.0227, 0.4945, 0.2466], ["H", "2a", 0.0666, 0.0137, 0.478], ["H", "2a", 0.0863, 0.4834, 0.5889], ["H", "2a", 0.1225, 0.3146, 0.789], ["H", "2a", 0.2343, 0.39, 0.6505], ["H", "2a", 0.2433, 0.0577, 0.9527], ["H", "2a", 0.3924, 0.4586, 0.6474], ["H", "2a", 0.4015, 0.13, 0.941], ["H", "2a", 0.525, 0.2467, 0.1905], ["H", "2a", 0.5276, 0.0281, 0.8214], ["H", "2a", 0.6849, 0.3803, 0.8337], ["H", "2a", 0.704, 0.0714, 0.1083], ["H", "2a", 0.8412, 0.4442, 0.8002], ["H", "2a", 0.8602, 0.1302, 0.0858], ["H", "2a", 0.9694, 0.1865, 0.9381], ["O", "2a", 0.1407, 0.303, 0.3129], ["O", "2a", 0.5554, 0.3984, 0.9614], ["O", "2a", 0.9465, 0.1947, 0.4223], ["S", "2a", 0.5745, 0.3306, 0.4972]], "relaxed_in": "r²SCAN+rVV10", "starting_structure": "a measured one from the Crystallography Open Database"}, "ground_state": {"method": "r²SCAN+rVV10", "program": "our DFT code", "energy_above_hull_meV_per_atom": 208, "magnetic_order": "none"}, "notes_on_the_results": {"notes": ["The remaining notes are on the crystal's structure and ground state.", "Its volume ends 5% smaller than in the measured structure from which it began. The calculation leaves out thermal and zero-point expansion."]}, "run_times": {"this_property": ["Our DFT code, r²SCAN+rVV10 single point with Bader charges (70 atoms, 72 k-points): 49 s on 16 vCPUs (AMD EPYC)."]}}